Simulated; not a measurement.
{"subject": "Segregation of Ru to the coincidence interface of W(001) with TiN(001)", "series": ["Guests at the coincidence interface of W(001) with TiN(001), in which the guest changes", "Ru at the interfaces of W (bcc), in which the other material or the faces that meet changes"], "method": "Plane-wave PAW r²SCAN, at a cutoff of 510 eV, with no spin–orbit coupling, zero-point energy or entropy. The periodic cell has 143 sites and one guest for every 0.80 nm² of the interface, 9.0 Å from its images. Its size is fixed, and its second interface, whose atoms are held, is 14.6 Å away across the W. The learned potential PET-MAD proposed forms at the interface from 30 starts. r²SCAN relaxed 7 of those forms, mostly the likeliest to be lowest. The perfect crystal, in a cell of 128 sites, was searched likewise. The starts had the guest both on sites and in holes, and an atom that it replaces goes to the perfect crystal. The interface has more symmetry than the whole cell, so some of the forms that were relaxed may be near copies. Only the lowest of any that match is listed. A guest beside a vacancy wasn't tried, and a large one may lie lower there. Nor was it tried on the sites of the TiN or inside that, where it may lie lower. Relaxations ran to 0.015 eV/Å, looser than the program's default, on 5 k-points with a Gaussian smearing of 0.25 eV. Each energy is a single point on 30 k-points, at a smearing of 0.15 eV, with a search for lower electronic states, extrapolated to no smearing. In those the program solves a few k-points and interpolates to the rest, which isn't its default, and the search's trials take a coarser mesh. The other cells' meshes are about as dense. The other methods are such single points on r²SCAN's lowest structures, scaled to their own volume of W: PBEsol (480 eV, lengths × 0.9952) and RPBE (480 eV, lengths × 1.0091). Neighbours are an element's atoms up to 1.25 times as far as its nearest. A segregation energy is a form's energy less that of the guest's lowest form in the perfect crystal, so a negative one means that the interface binds it. Whether the guest would dissolve or precipitate isn't tested.", "known_errors": "In our tests on 6 cases at interfaces, twice the area moved the lowest segregation energy by 0.04 eV on average (8% of the mean size, and at most 0.11 eV), and the change in the work of separation by 0.07 eV on average (8% of the mean size, and at most 0.18 eV). Harder searches on other potentials found a form over 0.05 eV lower, in the bulk or at the interface, in none of 20 random cases, and on the faces in 4 of 20. None of those tests had a compound wire or SiO2. ", "lab_check": "Too few measurements could be compared to pass or fail our segregation energies at interfaces. Against the only one, a loosely measured enthalpy at Al's interface with Al₂O₃, r²SCAN bound the guest too weakly, by 57% of the measured size.", "clean_interface": {"method": "r²SCAN", "surface_cells_of_wire_and_partner": [8, 9], "angle_between_their_shortest_lattice_vectors_deg": 45.0, "wire_strain_percent": 0, "partner_principal_strains_percent": [-0.2, -0.2], "wire_thickness_A": 14.6, "partner_thickness_A": 8.7, "wire_atoms_in_a_full_layer": 8, "wire_atoms_added_at_the_interface": -1, "wires_outer_layers": [{"atoms": 7, "spacing_from_the_partners_first_layer_A": 2.14}], "pairs_across_the_interface": {"W-N": {"shortest_A": 2.17, "within_2.8_A": {"pairs_per_nm2": 8.7, "mean_A": 2.23}}, "W-Ti": {"shortest_A": 2.57, "within_3.86_A": {"pairs_per_nm2": 39.8, "mean_A": 3.21}}}, "work_of_separation_J_m2": 2.54, "parted_face": "The faces keep the interface's own arrangement or number of atoms, so they aren't both perfect.", "work_of_adhesion_against_a_perfect_face_J_m2": 2.47, "work_of_parting_one_layer_within_the_wire_J_m2": 5.62, "found_by": "learned potentials' searches over translations and the number of the wire's atoms, with the lowest forms relaxed in r²SCAN. The orientation and termination were chosen, and the interface was kept sharp."}, "in_the_perfect_crystal": [{"form": "in place of W", "r²SCAN": {"site_without_the_guest": {"neighbours": "14 W at a mean 2.92 Å", "Voronoi_volume_A3": 15.9}, "guest_to_neighbours_A": {"W": [2.75, 2.75, 2.75, 2.75, 2.75, 2.75, 2.75, 2.76, 3.14, 3.14, 3.14, 3.14, 3.15, 3.15]}, "guest_Voronoi_volume_A3": 16.0, "largest_move_of_the_host_A": 0.02, "guest_Bader_charge_e": -0.75}}], "at_the_interface": [{"form": "in place of W, 1.1 Å from the plane", "r²SCAN": {"site_without_the_guest": {"neighbours": "1 N at a mean 2.17 Å, 7 W at a mean 2.87 Å and 3 Ti at a mean 2.94 Å", "Voronoi_volume_A3": 16.2}, "guest_to_neighbours_A": {"N": [2.48], "Ti": [2.5], "W": [2.54, 2.54, 2.71, 2.71, 2.96, 3.0, 3.0]}, "guest_Voronoi_volume_A3": 15.9, "largest_move_of_the_host_A": 0.12, "guest_Bader_charge_e": -0.73, "segregation_energy_eV": -1.84}}, {"form": "in place of W, 1.1 Å from the plane (the tightest site)", "r²SCAN": {"site_without_the_guest": {"neighbours": "2 N at a mean 2.64 Å, 8 W at a mean 2.93 Å and 2 Ti at a mean 2.65 Å", "Voronoi_volume_A3": 15.7}, "guest_to_neighbours_A": {"Ti": [2.52, 2.65], "W": [2.6, 2.61, 2.69, 2.71, 2.98, 3.11, 3.11, 3.2, 3.2], "N": [2.84, 2.92]}, "guest_Voronoi_volume_A3": 15.6, "largest_move_of_the_host_A": 0.23, "guest_Bader_charge_e": -0.81, "segregation_energy_eV": -1.63}}, {"form": "in place of W, 1.1 Å from the plane", "r²SCAN": {"site_without_the_guest": {"neighbours": "1 N at a mean 2.17 Å, 7 W at a mean 2.90 Å and 2 Ti at a mean 2.78 Å", "Voronoi_volume_A3": 16.4}, "guest_to_neighbours_A": {"N": [2.39], "W": [2.53, 2.55, 2.73, 2.73, 2.99, 3.02, 3.03], "Ti": [2.54, 3.15]}, "guest_Voronoi_volume_A3": 15.9, "largest_move_of_the_host_A": 0.4, "guest_Bader_charge_e": -0.7, "segregation_energy_eV": -1.6}}, {"form": "in place of W, 1.1 Å from the plane", "r²SCAN": {"site_without_the_guest": {"neighbours": "1 N at a mean 2.17 Å, 5 W at a mean 2.76 Å and 3 Ti at a mean 2.94 Å", "Voronoi_volume_A3": 16.6}, "guest_to_neighbours_A": {"N": [2.24], "W": [2.58, 2.58, 2.73, 2.73, 3.03], "Ti": [2.64, 3.1, 3.11]}, "guest_Voronoi_volume_A3": 16.4, "largest_move_of_the_host_A": 0.08, "guest_Bader_charge_e": -0.69, "segregation_energy_eV": -1.36}}, {"form": "in place of W, 2.6 Å from the plane (the roomiest site)", "r²SCAN": {"site_without_the_guest": {"neighbours": "12 W at a mean 2.91 Å", "Voronoi_volume_A3": 17.5}, "guest_to_neighbours_A": {"W": [2.57, 2.6, 2.68, 2.74, 2.75, 2.76, 2.85, 3.09, 3.11, 3.13, 3.18]}, "guest_Voronoi_volume_A3": 17.2, "largest_move_of_the_host_A": 0.09, "guest_Bader_charge_e": -0.72, "segregation_energy_eV": -0.6}}], "lowest_form": {"segregation_energy_eV": {"r²SCAN": -1.84, "RPBE": -1.67}, "agreement": "The methods agree on the sign. In r²SCAN and RPBE the interface binds the guest. They span 0.17 eV, or 9% of the largest."}, "cohesion": {"method": "The cell is parted between its two materials by 13 Å of vacuum, with a dipole correction, and relaxed. The change in the work of separation is the guest's energy on the faces less that in its lowest form at the interface (Rice and Wang's measure), so a positive one strengthens it and a negative one embrittles it. This is ideal brittle parting, with no plasticity, and it matters only as far as the guest gathers there. r²SCAN relaxed 6 of the potential's forms on the faces. The two materials stay joined at the cell's second interface.", "lab_check": "This sort missed its lab check, of the sign of a guest's effect on adhesion. With the guest in the lowest form that counted on either face, r²SCAN (in some cases r²SCAN+rVV10) had the right sign in 12 of 13 cases where it lowers a measured adhesion, and in 6 of 11 where it raises one (3 of 11 before we found values on oxides' faces unsound, and stopped counting them). With the guest kept on the wire's face those were 9 of 13 and 9 of 11. Most of the measurements are loose, and a bare face can be far more reactive than a real one.", "with_the_guest_on_the_face_of_the_wire": {"form": "added, in the outermost plane of the face of W", "r²SCAN": {"guest_to_neighbours_A": {"W": [2.56, 2.62, 2.62, 2.64, 2.94, 2.99, 2.99]}, "largest_move_of_the_host_A": 0.17, "guest_Bader_charge_e": -0.69, "change_in_work_function_eV": 0.07, "segregation_energy_eV": -1.96}, "change_in_work_of_separation_eV_per_guest": {"r²SCAN": -0.12, "RPBE": -0.15}, "at_this_coverage": {"r²SCAN": {"J_m2": -0.02, "percent_of_the_clean_work": -0.9}}, "agreement": "The methods agree on the sign. In r²SCAN and RPBE it lowers the work of separation of the interface. They span 0.03 eV, or 20% of the largest."}, "with_the_guest_on_the_face_of_the_other_material": {"form": "added, 1.7 Å beyond the outermost plane of the face of TiN", "r²SCAN": {"guest_to_neighbours_A": {"N": [1.92], "Ti": [2.31, 2.77, 2.84]}, "largest_move_of_the_host_A": 0.22, "guest_Bader_charge_e": -0.45, "change_in_work_function_eV": 0.18, "segregation_energy_eV": 2.11}, "change_in_work_of_separation_eV_per_guest": {"r²SCAN": 3.95, "RPBE": 3.72}, "at_this_coverage": {"r²SCAN": {"J_m2": 0.79, "percent_of_the_clean_work": 31.0}}, "agreement": "The methods agree on the sign. In r²SCAN and RPBE it raises the work of this parting, which isn't the easiest. They span 0.23 eV, or 6% of the largest."}}, "structure": {"about": "The lowest form at the interface, relaxed in r²SCAN, in Å, from the guest outwards. The interface is normal to z.", "cell": [[6.338, 6.338, 0.0], [-6.338, 6.338, 0.0], [-0.325, -0.159, 23.253]], "atoms": "Ru 0.00 0.00 0.00; N 1.17 0.00 2.19; Ti -0.94 0.00 2.32; W 1.46 -1.56 -1.38; W 1.46 1.56 -1.38; W -1.78 -1.56 -1.31; W -1.78 1.57 -1.31; W -0.15 0.00 -2.96; W -0.20 -2.99 0.19; W -0.20 2.99 0.19; N -0.87 -2.18 2.26; N -0.87 2.18 2.26; Ti 1.21 -2.03 2.28; Ti 1.21 2.04 2.28; W -3.34 0.00 0.15; N -3.03 0.00 2.29; Ti 3.28 0.00 2.19; W 2.95 2.98 0.16; W 2.95 -2.98 0.16; W 3.03 0.00 -2.92; W -0.15 -3.15 -2.91; W -0.15 3.16 -2.91; Ti -2.97 -2.04 2.39; Ti -2.97 2.04 2.39; W -3.34 0.00 -2.94; N 3.27 -2.16 2.17; N 3.27 2.16 2.18; N -0.92 0.00 4.39; Ti 1.18 0.00 4.38; Ti -0.89 -2.14 4.38; Ti -0.89 2.14 4.39; Ti -0.99 4.29 2.30; Ti -0.99 -4.29 2.30; W 1.44 -1.58 -4.53; W 1.44 1.58 -4.53; N 1.19 -2.10 4.39; N 1.19 2.10 4.40; W 4.59 -1.58 -1.31; W 4.59 1.58 -1.31; N 1.21 -4.27 2.45; W -1.73 1.58 -4.50; W -1.73 -1.58 -4.50; N 1.22 4.27 2.46; W 1.41 4.74 -1.29; W 1.41 -4.74 -1.30; W 3.01 -3.16 -2.94; W 3.01 3.16 -2.94; Ti -3.03 0.00 4.47; N 3.30 0.00 4.31; Ti -5.10 0.00 2.42; N -3.03 -2.12 4.45; N -3.03 2.12 4.45; Ti 3.29 -2.12 4.34; Ti 3.28 2.12 4.35; N 5.46 0.00 2.22; W 6.09 0.00 0.15; W -0.14 0.00 -6.10; Ti 1.17 -4.19 4.39; Ti 1.17 4.19 4.40; N -0.93 -4.23 4.43; N -0.94 4.23 4.43; Ti -0.92 -0.01 6.51; N 1.18 0.00 6.49; W 4.61 -1.58 -4.51; W 4.61 1.59 -4.51; W 1.43 4.75 -4.49; W 1.43 -4.75 -4.49; W 3.03 0.00 -6.09; N -5.15 0.00 4.49; W 6.18 0.00 -2.94; W -0.14 3.17 -6.09; W -0.14 -3.17 -6.09; N -0.93 2.12 6.52; N -0.94 -2.11 6.53; W -3.31 0.00 -6.09; Ti 5.41 0.00 4.41; Ti 1.18 2.17 6.56; Ti 1.19 -2.15 6.57; N -3.05 0.00 6.56; Ti 3.28 -0.01 6.48; W 3.03 -3.17 -6.10; W 3.03 3.17 -6.10; Ti -3.07 2.15 6.57; Ti -3.08 -2.12 6.59; N 3.29 2.11 6.51; N 3.30 -2.11 6.52; Ti -0.91 -4.20 6.57; Ti -0.91 4.23 6.59; N 1.18 -4.24 6.58; N 1.18 4.24 6.59; W 1.45 1.58 -7.70; W 1.46 -1.58 -7.70; W -1.71 -1.58 -7.68; W -1.71 1.59 -7.68; Ti -5.16 -0.01 6.62; N 5.41 0.00 6.53; Ti 1.17 0.01 8.57; W 6.20 0.00 -6.09; N -0.91 0.00 8.70; N 1.17 -2.07 8.48; N 1.17 2.07 8.52; Ti -0.98 2.06 8.61; Ti -1.01 -2.07 8.65; W 4.62 -1.58 -7.68; W 4.62 1.59 -7.68; Ti -2.98 0.07 8.61; W 1.45 4.75 -7.65; W 1.45 -4.74 -7.66; W -0.11 0.00 -9.27; N 3.25 0.00 8.68; Ti 3.32 2.06 8.61; N -3.08 2.18 8.71; N -3.09 -2.18 8.73; Ti 3.36 -2.07 8.66; N -0.92 -4.16 8.71; N -0.90 4.16 8.74; W 3.04 0.00 -9.27; W -0.13 3.15 -9.25; W -0.13 -3.16 -9.26; W -3.28 0.01 -9.23; Ti 1.17 4.26 8.75; Ti 1.17 -4.30 8.74; Ti 5.32 0.07 8.58; W 3.06 3.15 -9.25; W 3.05 -3.16 -9.26; N -5.17 -0.03 8.97; W -0.48 -0.15 10.84; W -1.68 -1.58 -10.87; W 6.20 0.01 -9.24; W -1.68 1.58 -10.89; W 1.47 1.59 -10.92; W 1.47 -1.59 -10.92; W 2.79 -0.15 10.84; W -0.39 3.20 10.88; W -0.45 -3.46 10.84; W -3.83 -0.21 10.98; W 2.71 3.21 10.87; W 2.77 -3.46 10.84; W 1.47 4.73 -10.74; W 1.47 -4.72 -10.80; W 4.62 -1.58 -10.88; W 4.63 1.58 -10.89; W -0.20 6.11 10.96"}, "notes_on_the_results": {"doubts": ["In PBEsol, at the interface, there's no value. Another form or spin state lies over 0.05 eV below r²SCAN's lowest there, in that method."]}, "run_times": ["relaxations with the learned potential PET-MAD, which propose the guest's sites, 3 runs (128 to 143 atoms): 57 to 198 s each on 16 vCPUs (AMD EPYC, Intel Xeon).", "r²SCAN relaxation, 13 runs (128 to 143 atoms): 126 to 1,115 s each on 8 vCPUs (AMD EPYC, AMD EPYC 9755, Intel Xeon).", "r²SCAN single point, with a search for lower electronic states, in the DFT code, 10 runs (128 to 143 atoms): 486 to 2,772 s each on 16 vCPUs (AMD EPYC, Intel Xeon, Intel Xeon 6975P-C).", "PBEsol stresses of the perfect crystal, for its lattice, in the DFT code (1 atoms): 4 s on 16 vCPUs (AMD EPYC).", "PBEsol single point, with a search for lower electronic states, in the DFT code, 3 runs (128 to 143 atoms): 142 to 473 s each on 16 vCPUs (Intel Xeon).", "RPBE stresses of the perfect crystal, for its lattice, in the DFT code (1 atoms): 5 s on 16 vCPUs (AMD EPYC).", "RPBE single point, with a search for lower electronic states, in the DFT code, 2 runs (128 to 143 atoms): 519 to 527 s each on 16 vCPUs (Intel Xeon).", "RPBE single point, with a search for lower electronic states, in the DFT code, 6 runs (128 to 144 atoms): 15 to 46 s each on one H100.", "PBEsol single point, with a search for lower electronic states, in the DFT code, 5 runs (143 to 144 atoms): 30 to 63 s each on one H100.", "r²SCAN relaxation, 3 runs (143 to 144 atoms): 21 to 34 s each on one H100.", "r²SCAN relaxation, 5 runs (143 to 144 atoms): 354 to 2,025 s each on 16 vCPUs (AMD EPYC, Intel Xeon).", "r²SCAN single point, with a search for lower electronic states, in the DFT code, 5 runs (143 to 144 atoms): 76 to 88 s each on one H100."]}